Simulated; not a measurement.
{"formula": "HfV2", "space_group": "P4_122", "property": "sound speeds, the Debye temperature, and rough estimates of the thermal conductivity", "method": {"name": "Christoffel's equation for sound, starting from the crystal as relaxed in r²SCAN+rVV10", "program": "dft", "run_in": "r²SCAN+rVV10", "by_quantity": ["Debye temperature, longitudinal speed of sound, transverse speed of sound: r²SCAN+rVV10, from the elastic constants"], "in_general": "The elastic constants, from strained cells in the ground state's own method, give the speeds and the Debye temperature. Cahill's model gives the conductivity of a glass, and Slack's formula a rough one for the crystal, with no scattering calculated and the anharmonicity guessed from Poisson's ratio. In our test on 51 measured crystals, with r²SCAN's elastic constants, Slack's was typically off by a factor of 2.6, either way. The ground state's own program gives the stresses. Our own scripts fit the elastic constants to them, and apply the published formulas."}, "structure": {"cell": {"a": 5.372, "c": 6.895}, "sites": [["Hf", "4c", 0.2489, 0.2489, 0.375], ["V", "4a", 0, 0.2486, 0], ["V", "4b", 0.5, 0.2676, 0]], "relaxed_in": "r²SCAN+rVV10", "starting_structure": "a measured one from the Crystallography Open Database"}, "values": {"longitudinal_sound_speed_of_a_polycrystal_in_km/s": 4.18, "shear_sound_speed_of_a_polycrystal_in_km/s": 1.83, "Debye_mean_of_the_sound_speeds_in_km/s": 2.06, "highest_sound_speed_in_any_direction_in_km/s": 4.42, "lowest_sound_speed_in_any_direction_in_km/s": 1.57, "acoustic_impedance_of_a_polycrystal_in_MRayl": 39.2, "Debye_temperature_from_the_elastic_constants_in_K": 241, "least_lattice_thermal_conductivity_at_300_K_by_Cahill's_model_in_W/(m_K)": 0.63, "lattice_thermal_conductivity_at_300_K_by_Slack's_formula_in_W/(m_K)": null}, "notes_on_the_results": {"notes": ["Sound, from the elastic constants by the DFT code's r²SCAN+rVV10: in a polycrystal 4.18 km/s lengthwise and 1.83 in shear, from a bulk modulus of 122 GPa, a shear modulus of 31.5 GPa and a density of 9.36 g/cm³. Its acoustic impedance is 39.2 MRayl.", "The three waves' speeds in km/s are 4.16, 2.30 and 1.57 along a; 4.42, 1.57 and 1.57 along c. Over all directions they range from 1.57 to 4.42.", "Debye temperature: 241 K, from a mean speed of 2.06 km/s, which is over the single crystal's directions and weights the slowest waves most.", "Cahill's model gives 0.63 W/(m K) at 300 K for the conductivity that its lattice would have as a glass, which is roughly the least that it could have.", "In r²SCAN+rVV10 it is a metal, whose electrons carry and scatter heat, so Slack's estimate is left out."], "on_the_method": {"caveats": ["Its ground state is ferrimagnetic by opposed spins, unequal in size or number, on sites that are all alike in the starting structure."]}}, "run_times": {"this_calculation": ["r²SCAN+rVV10 relaxation in a fixed cell for the elastic constants, 5 runs (12 atoms, 1,690 k-points, spin-polarised): from 14 min (6 steps) to 38 min (8 steps) on 16 vCPUs, summing to 2.2 h."]}}